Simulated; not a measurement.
{"conductor": "RuAl (CsCl type)", "boundary": "Σ3 (112)[1-10] symmetric tilt boundary", "disorientation_deg": 60.0, "guest": "Mo in place of Al", "series": ["The resistance that guests add to the Σ3 (112)[1-10] symmetric tilt boundary of RuAl (CsCl type)", "The resistance that Mo adds to conductors' grain boundaries"], "method": "Landauer transmission at zero bias between two semi-infinite perfect crystals, from plane-wave PAW DFT in our DFT code, in r²SCAN, PBEsol and LAK (the meta-GGA of Lebeda, Aschebrock and Kümmel), all on one structure. The junction's potential comes from a slab of 78 atoms, with about 15 Å or more of each crystal, k-points that span 38 Å or more, a Gaussian smearing of 0.1 eV and no search for lower electronic states. Each crystal's potential comes from a bulk run of its own. The plane waves fade out smoothly around 450 eV in r²SCAN, 360 eV in PBEsol and 570 eV in LAK. The conductance per area, G, is averaged over the electrons' energies at 300 K, with the atoms at rest, and is summed over 839 inequivalent k-points in r²SCAN, which the program refined. With G₁ and G₂ the perfect crystals' ballistic conductances, the specific resistance is 1/G − (1/G₁ + 1/G₂)/2, a formula that takes the arriving electrons' directions to be randomised. 1 fΩ m² is 10⁻¹⁵ Ω m². Those sizes and methods are of the cell with 4.59 guests per nm². The clean boundary has the same cutoffs, in its own repeat.", "structure_found_by": "The clean boundary is flat, ordered and at 0 K. 1,492 trials on interatomic potentials, ranked by the learned potential PET-MAD, proposed its forms, at the crystal's own composition. r²SCAN relaxed the best in a periodic bicrystal, whose boundaries are about 14 Å apart, and this is the lowest that ended soundly, or the simplest that ties with it. It was then set between two perfect crystals at r²SCAN's lattice, which were held at the offset of that bicrystal's grains, and r²SCAN relaxed the 18 Å between them again, in a slab with about 7 Å or more of each. At 1.15 guests per nm², a learned potential proposed the guest's sites, r²SCAN relaxed 3 of them, and the lowest sound one was taken. Each denser cell starts from that site in a smaller repeat, with no new search, so it needn't be the lowest form at its coverage, and whether it would form wasn't calculated. Every cell was relaxed as a bicrystal with guests at one of its two boundaries, whose grains could part and slide, and then between perfect crystals as the clean one was. The guests are an ordered array, and not a random one. The dilute guest had no moment over 0.1 μB, so no cell has spin.", "tests": "On 15 ordered grain boundaries in 11 conductors, 25 Å of each crystal in the slab changed the resistance by at most 0.5%. Relaxing a region about 10 Å thicker around each of those boundaries changed its resistance by at most 2%. As a second code, SIESTA with TBtrans repeated 200 of our smaller ordered boundaries in PBEsol, on the same structures and by the same formula. Of those, 95 had a guest, and 183 were drawn at random. It gave no result on 2 more. Our DFT code's whole resistance differed from SIESTA's by a median 1.3%, and by at most 20%. In seven null tests, in which the guest was the host's own atom in a shaken supercell, the resistance came within 1.5% of the clean boundary's, and our margin for a real change is twice that. Without the refined run, what the guests add in the main method moved by a median 0.2% of the clean boundary's resistance, and by at most 3%, in 51 cells of 19 cases. A null test at copper's coherent twin was then 3.6% off, so without that run the margin is 7% at a boundary that reflects under a tenth.", "lab_check": "We found no usable measurement of what a known amount of an impurity adds to a boundary's resistance. On elemental metals' clean boundaries this method missed its lab check, as in earlier studies, since real polycrystals resisted up to several times as much.", "the_dilute_site": {"about": "In r²SCAN, PBEsol and RPBE, on r²SCAN's structures, scaled to each method's lattice, at a fixed length and at 0 K. A negative energy favours the boundary over the guest's lowest such site in the bulk. In 20 tests, twice the area moved such an energy by about 0.04 eV on average (3 to 6% of the mean size), and by 0.2 eV at most. The lab check above isn't of these energies.", "sort": "in place of Al", "distance_from_the_boundary's_plane_A": 0.0, "segregation_energy_eV": {"r²SCAN": -0.44, "PBEsol": -0.54, "RPBE": -0.47}}, "by_coverage": [{"guests_per_nm2": 1.15, "guests'_spacing_along_their_rows_and_between_those_A": [9.9, 8.8], "doubts": ["Some of these results are doubtful; see the notes after them."], "results": {"r²SCAN": {"specific_resistance_fOhm_m2": 0.717, "conductance_per_fOhm_m2": 0.6889, "perfect_crystal's_ballistic_conductance_per_fOhm_m2": 1.36, "percent_of_channels_reflected": 49.4, "program's_estimate_of_the_k_sum's_error_in_the_conductance_percent": 0.8}, "PBEsol": {"specific_resistance_fOhm_m2": 0.691, "conductance_per_fOhm_m2": 0.7027, "perfect_crystal's_ballistic_conductance_per_fOhm_m2": 1.37, "percent_of_channels_reflected": 48.5, "program's_estimate_of_the_k_sum's_error_in_the_conductance_percent": 0.8}, "LAK": {"specific_resistance_fOhm_m2": 0.753, "conductance_per_fOhm_m2": 0.6729, "perfect_crystal's_ballistic_conductance_per_fOhm_m2": 1.36, "percent_of_channels_reflected": 50.7, "program's_estimate_of_the_k_sum's_error_in_the_conductance_percent": 0.8}}, "clean_boundary's_specific_resistance_fOhm_m2": {"r²SCAN": 0.655, "PBEsol": 0.622, "LAK": 0.697}, "added_resistance_fOhm_m2": {"r²SCAN": 0.062, "PBEsol": 0.069, "LAK": 0.056}, "added_as_percent_of_the_clean": {"r²SCAN": 9, "PBEsol": 11, "LAK": 8}, "agreement": "All 3 methods with a value have it raise the resistance, by 8% to 11%.", "in_r²SCAN": {"guest's_neighbours_within_1.25_times_its_shortest_bonds_A": {"Ru": [2.53, 2.57, 2.62, 2.62, 2.63, 2.63, 2.63, 2.63], "Al": [3.01, 3.01, 3.01, 3.01, 3.11, 3.11]}, "widening_over_the_clean_boundary_A": 0.03, "grains'_slide_from_the_start_A": 0.0, "largest_change_in_a_distance_under_3.5_A_from_the_start_A": 0.01, "guest's_Bader_charge_e": 0.84}, "notes_on_the_results": {"doubts": ["In r²SCAN and PBEsol and LAK this cell or the clean one lacks the second, refined self-consistent run, so their difference is less sure."]}}, {"guests_per_nm2": 2.29, "guests'_spacing_along_their_rows_and_between_those_A": [6.7, 6.5], "doubts": ["Some of these results are doubtful; see the notes after them."], "results": {"r²SCAN": {"specific_resistance_fOhm_m2": 0.82, "conductance_per_fOhm_m2": 0.6447, "perfect_crystal's_ballistic_conductance_per_fOhm_m2": 1.37, "percent_of_channels_reflected": 52.9, "program's_estimate_of_the_k_sum's_error_in_the_conductance_percent": 0.6}, "PBEsol": {"specific_resistance_fOhm_m2": 0.79, "conductance_per_fOhm_m2": 0.6573, "perfect_crystal's_ballistic_conductance_per_fOhm_m2": 1.37, "percent_of_channels_reflected": 51.9, "program's_estimate_of_the_k_sum's_error_in_the_conductance_percent": 0.7}, "LAK": {"specific_resistance_fOhm_m2": 0.855, "conductance_per_fOhm_m2": 0.6298, "perfect_crystal's_ballistic_conductance_per_fOhm_m2": 1.36, "percent_of_channels_reflected": 53.9, "program's_estimate_of_the_k_sum's_error_in_the_conductance_percent": 0.6}}, "clean_boundary's_specific_resistance_fOhm_m2": {"r²SCAN": 0.655, "PBEsol": 0.622, "LAK": 0.697}, "added_resistance_fOhm_m2": {"r²SCAN": 0.165, "PBEsol": 0.168, "LAK": 0.158}, "added_as_percent_of_the_clean": {"r²SCAN": 25, "PBEsol": 27, "LAK": 23}, "agreement": "All 3 methods with a value have it raise the resistance, by 23% to 27%.", "in_r²SCAN": {"guest's_neighbours_within_1.25_times_its_shortest_bonds_A": {"Ru": [2.54, 2.57, 2.62, 2.62, 2.63, 2.63, 2.64, 2.64], "Al": [3.0, 3.0, 3.0, 3.0, 3.12, 3.12]}, "widening_over_the_clean_boundary_A": 0.05, "grains'_slide_from_the_start_A": 0.0, "largest_change_in_a_distance_under_3.5_A_from_the_start_A": 0.09, "guest's_Bader_charge_e": 0.83}, "notes_on_the_results": {"doubts": ["In r²SCAN and PBEsol and LAK this cell or the clean one lacks the second, refined self-consistent run, so their difference is less sure."]}}, {"guests_per_nm2": 4.59, "guests'_spacing_along_their_rows_and_between_those_A": [4.2, 5.2], "doubts": ["Some of these results are doubtful; see the notes after them."], "results": {"r²SCAN": {"specific_resistance_fOhm_m2": 1.24, "conductance_per_fOhm_m2": 0.5063, "perfect_crystal's_ballistic_conductance_per_fOhm_m2": 1.37, "percent_of_channels_reflected": 63.0, "program's_estimate_of_the_k_sum's_error_in_the_conductance_percent": 0.7}, "PBEsol": {"specific_resistance_fOhm_m2": 1.21, "conductance_per_fOhm_m2": 0.516, "perfect_crystal's_ballistic_conductance_per_fOhm_m2": 1.37, "percent_of_channels_reflected": 62.3, "program's_estimate_of_the_k_sum's_error_in_the_conductance_percent": 0.7}, "LAK": {"specific_resistance_fOhm_m2": 1.28, "conductance_per_fOhm_m2": 0.4975, "perfect_crystal's_ballistic_conductance_per_fOhm_m2": 1.36, "percent_of_channels_reflected": 63.5, "program's_estimate_of_the_k_sum's_error_in_the_conductance_percent": 0.7}}, "clean_boundary's_specific_resistance_fOhm_m2": {"r²SCAN": 0.655, "PBEsol": 0.622, "LAK": 0.697}, "added_resistance_fOhm_m2": {"r²SCAN": 0.588, "PBEsol": 0.585, "LAK": 0.58}, "added_as_percent_of_the_clean": {"r²SCAN": 90, "PBEsol": 94, "LAK": 83}, "agreement": "All 3 methods with a value have it raise the resistance, by 83% to 94%.", "in_r²SCAN": {"guest's_neighbours_within_1.25_times_its_shortest_bonds_A": {"Ru": [2.56, 2.6, 2.62, 2.62, 2.65, 2.65, 2.65, 2.65], "Al": [3.0, 3.0, 3.0, 3.0, 3.14, 3.14]}, "widening_over_the_clean_boundary_A": 0.1, "grains'_slide_from_the_start_A": 0.01, "largest_change_in_a_distance_under_3.5_A_from_the_start_A": 0.08, "guest's_Bader_charge_e": 0.81}, "notes_on_the_results": {"doubts": ["In r²SCAN and PBEsol and LAK this cell or the clean one lacks the second, refined self-consistent run, so their difference is less sure."]}}], "the_boundary": {"about": "In r²SCAN, for the clean boundary in the periodic bicrystal. A bond joins unlike atoms within 3.23 Å. An atom is disturbed if its neighbours lie, as a root mean square, over a tenth of the shortest bond from their places in either grain.", "lattice_constants_A": [2.983, 2.983, 2.983], "energy_J_m2": 0.633, "excess_volume_A3_per_A2": 0.14, "repeat's_area_A2": 21.8, "the_boundary's_plane_is": "a mirror", "disturbed_atoms_per_nm2": 27.5, "net_bonds_missing_per_nm2": 9.2, "shortest_distances_A": {"bicrystal": {"Al–Al": 2.72, "Al–Ru": 2.53, "Ru–Ru": 2.51}, "bulk": {"Al–Al": 2.98, "Al–Ru": 2.58, "Ru–Ru": 2.98}}}, "structure_at_4.59_guests_per_nm2": {"guest's_place_among_the_atoms_between_counted_from_0": 15, "repeat_in_the_plane_A": [[4.2186, 0.0, 0.0], [0.0, 5.1668, 0.0]], "lower_crystal": {"fills_the_heights_below_A": 4.332, "vectors_A": [[4.2186, 0.0, 0.0], [0.0, 5.1668, 0.0], [-2.1093, 1.7223, 1.2178]], "atoms_A": [["Ru", 3.164, 3.447, 3.724], ["Al", 3.164, 4.308, 6.159]]}, "atoms_between_A": [["Al", 1.055, 2.582, 4.94], ["Ru", 1.055, 0.002, 4.941], ["Al", 3.164, 4.305, 6.164], ["Ru", 3.164, 1.72, 6.155], ["Ru", 1.055, 3.433, 7.374], ["Al", 1.055, 0.852, 7.386], ["Al", 3.164, 2.566, 8.589], ["Ru", 3.164, 5.145, 8.601], ["Al", 1.055, 4.31, 9.812], ["Ru", 1.055, 1.732, 9.824], ["Al", 3.164, 0.887, 11.001], ["Ru", 3.164, 3.47, 11.081], ["Al", 1.055, 2.614, 12.21], ["Ru", 1.055, 0.044, 12.284], ["Ru", 3.164, 1.693, 13.578], ["Mo", 3.164, 4.257, 13.578], ["Ru", 1.055, 0.044, 14.872], ["Al", 1.055, 2.615, 14.945], ["Ru", 3.164, 3.47, 16.075], ["Al", 3.164, 0.887, 16.154], ["Ru", 1.055, 1.732, 17.332], ["Al", 1.055, 4.31, 17.344], ["Ru", 3.164, 5.145, 18.554], ["Al", 3.164, 2.566, 18.567], ["Al", 1.055, 0.853, 19.769], ["Ru", 1.055, 3.433, 19.782], ["Al", 3.164, 4.305, 20.992], ["Ru", 3.164, 1.72, 21.001], ["Al", 1.055, 2.582, 22.216], ["Ru", 1.055, 0.002, 22.215]], "upper_crystal": {"fills_the_heights_above_A": 22.823, "vectors_A": [[-4.2186, 0.0, 0.0], [0.0, -5.1668, 0.0], [2.1093, -1.7223, 1.2178]], "atoms_A": [["Ru", 3.164, 5.17, 18.561], ["Al", 3.164, 4.308, 20.996]]}}, "run_times": ["r²SCAN relaxation between two leads, in our DFT code (54 atoms): 11 s on one H200.", "r²SCAN relaxation of a bicrystal and its third vector, in our DFT code, 2 runs (88 to 176 atoms): 40 to 348 s each on 32 vCPUs (AMD EPYC, Intel Xeon).", "r²SCAN relaxation of a bicrystal and its third vector, in our DFT code, 2 runs (88 to 176 atoms): 8 to 10 s each on one H200.", "r²SCAN relaxation between two leads, in our DFT code, 3 runs (54 to 216 atoms): 64 to 804 s each on 32 vCPUs (Intel Xeon).", "r²SCAN transmission in our DFT code, 3 runs (78 to 312 atoms): 72 to 206 s each on one H100.", "PBEsol transmission in our DFT code, 3 runs (78 to 312 atoms): 51 to 231 s each on one H100.", "LAK transmission in our DFT code, 3 runs (78 to 312 atoms): 60 to 294 s each on one H100.", "r²SCAN transmission in our DFT code (78 atoms): 172 s on 32 vCPUs (AMD EPYC).", "PBEsol transmission in our DFT code (78 atoms): 388 s on 32 vCPUs (Intel Xeon).", "LAK transmission in our DFT code (78 atoms): 343 s on 32 vCPUs (Intel Xeon).", "r²SCAN relaxation of a bicrystal and its third vector, in our DFT code, 2 runs (44 atoms): 29 to 142 s each on 16 vCPUs (AMD EPYC, Intel Xeon)."]}